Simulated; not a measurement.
{"material": "amorphous SiO₂/largely crystalline HfO₂ with an oxide layer of In, at 10.9×10¹⁴ cations/cm²", "family": "thinner and thicker dipole layers between amorphous silica and largely crystalline hafnia", "design": {"dopant": "In", "codopant": null, "share": 50, "cations": 12}, "added_cations_1e14_per_cm2": {"In": 10.88}, "method": "Learned potentials made this structure. NEP89 quenched the two films, and PET-MAD relaxed them, and then, with every mass set to 25 u, melted the middle of the stack at 5000 K, held it at 3200 K for 4.5 ps, cooled it to 1400 K in 9 ps and then to 100 K, and relaxed it. r²SCAN at 500 eV (PAW, Γ point, dipole correction) then relaxed it for up to 12 steps, towards 0.12 eV/Å. Atoms tagged 0 stayed where the potentials put them, and those tagged 2 moved as one body. The undoped stacks' and crystalline oxides' values were calculated beforehand in the DFT code, with the same PAW files. A threshold shift is the vacuum step of a blank, which is the same stack with a layer of HfO₂, less this stack's. The blank's layer has as many cations as this one. What HSE06 adds to the blank is taken from a blank with eight. No cell was tested for whether bonds still join the silica to the hafnia.", "check_against_measurements": "At this dose the method failed its check. With La, Al and Y, mean shifts from the blank were 0.37 V off, where predicting no shift gives 0.29, though the three came out in the measured order. From the stack with no layer, which wasn't the check's zero, they were 0.20 V off. The measured values were interpolated or scaled from other doses, and the other elements and quantities are unchecked at this one. No measured shift was compared for In.", "limits": "There is no silicon channel, gate metal or fixed charge, and the layer was put at the interface by hand. The potentials have no explicit long-range electrostatics. PET-MAD's energies favour large dipoles more than r²SCAN's do, so it probably exaggerates differences between layers. The slab's free faces can set its gap. The melt's height is fixed by an assumed volume for each oxide, which the added thickness mostly repeats.", "note": "This is one small glass. Its step scatters from glass to glass by 0.6 to 1.2 V, depending on the layer, so only the mean of many is a prediction. A state's shares are as the DFT code divides it among the atoms, and another division would give other shares.", "zero_of_the_shifts": "The blank only adds HfO₂ to HfO₂, which should shift nothing, yet its vacuum step lies 0.41 ± 0.05 V from that of the stack with no layer, for an unknown cause. So the zero of these shifts is unsure by about that much, and those from the blank were mostly more negative than the measured ones. This layer's mean shift is negative from the blank and positive from the stack with no layer, so the calculation doesn't show which way it moves a threshold.", "threshold_shift_of_all_cells_V": {"mean": -0.212, "standard_error": 0.07, "cells": 126, "mean_from_the_stack_with_no_layer": 0.197}, "r2SCAN": {"vacuum_step_hafnia_less_silica_eV": -0.48, "slab_gap_eV": 2.079, "highest_filled_state_shares": {"O": 0.95, "Si": 0.0, "Hf": 0.05, "In": 0.0}, "lowest_empty_state_shares": {"O": 0.55, "Si": 0.02, "Hf": 0.01, "In": 0.41}, "threshold_shift_V": -0.957, "largest_force_left_eV_per_angstrom": 0.057, "dopants": {"In": {"effective_coordination_number": 4.64, "oxygen_bond_angstrom": 2.117, "share_of_its_oxygens_on_Si": 0.3, "share_of_its_oxygens_on_Hf": 0.43}}, "Si_O_Si_bridges": 44, "oxygens_on_one_Si": 8, "O_O_bonds": 0}, "structure_from_the_learned_potentials": {"cell_angstrom": [10.5, 10.5, 30.0], "elements": "O O O O Si O Si O O O O O Si O O Si Si Si O Si Si O O O Si O Si O O Si O O O Si O O O O O Si Si O O Si O O O O O Si Si O O O O O O Si Si O Si O O O Si Si O O Si O O Si O Hf Hf O O O O O O O O O O O O Hf O O Hf Hf O O O Hf Hf O O Hf O Hf Hf O Hf Hf Hf Hf O O Hf O Hf O O O O O O O O O O Hf O O O O Hf Hf Hf Hf O O O O Hf O Hf O O Hf O O O O O In In O O O O O O In In In In O In In O In O O In O In O O O O In", "tags": "010011110010000101000110111100010010000011101100100010111111000110101101212112222211122112221222111211121121112222121111211121222112122222212111111111111111111111111111111111", "positions_angstrom": [[7.958, 3.794, 7.522], [6.145, 8.374, 9.824], [5.118, 6.359, 5.222], [9.864, 5.05, 5.972], [2.924, 9.66, 9.464], [0.915, 2.862, 9.728], [3.161, 4.081, 10.9], [3.767, 10.244, 13.184], [9.252, 0.925, 7.674], [0.346, 1.408, 5.541], [4.589, 4.492, 11.456], [6.62, 9.999, 7.536], [1.799, 3.466, 8.485], [5.679, 4.941, 7.311], [5.818, 0.955, 5.363], [0.852, 8.677, 13.636], [1.825, 1.175, 6.218], [5.225, 0.285, 13.792], [1.164, 7.209, 6.429], [4.845, 2.131, 5.914], [5.746, 4.946, 5.678], [6.391, 3.89, 9.605], [6.987, 3.737, 12.186], [1.703, 10.051, 6.224], [1.66, 1.815, 10.744], [4.789, 7.815, 12.837], [9.547, 7.548, 9.271], [8.406, 6.859, 10.168], [5.318, 7.782, 7.552], [0.31, 5.913, 7.003], [3.46, 8.271, 5.877], [2.922, 2.556, 11.412], [8.858, 8.914, 8.703], [5.643, 9.071, 8.485], [3.264, 8.808, 10.816], [2.117, 8.838, 8.303], [7.311, 4.863, 5.214], [4.976, 3.59, 5.162], [1.847, 2.175, 7.506], [2.095, 8.552, 6.704], [7.083, 7.516, 10.817], [5.788, 5.532, 14.914], [7.514, 0.292, 9.992], [9.296, 1.217, 6.044], [0.353, 7.698, 10.204], [3.148, 3.995, 9.248], [4.357, 10.012, 8.803], [9.771, 6.56, 8.029], [7.559, 8.734, 11.817], [6.4, 3.652, 7.995], [5.002, 7.804, 5.952], [8.697, 2.614, 5.468], [0.156, 9.536, 12.489], [8.28, 0.032, 5.495], [10.027, 0.194, 10.122], [8.628, 0.594, 12.348], [2.027, 5.028, 11.535], [8.846, 0.014, 9.006], [7.373, 10.357, 11.592], [2.238, 8.1, 12.98], [6.719, 10.214, 5.899], [3.318, 1.574, 5.64], [5.481, 2.404, 7.424], [0.66, 1.508, 11.979], [10.094, 0.342, 11.733], [8.514, 4.124, 6.026], [2.182, 0.5, 9.947], [6.064, 8.851, 5.274], [6.162, 4.561, 11.081], [6.384, 6.165, 11.3], [1.253, 4.799, 7.736], [3.64, 8.809, 12.398], [6.24, 2.34, 23.014], [8.721, 9.315, 20.688], [7.704, 2.338, 24.407], [0.913, 7.781, 17.315], [10.101, 4.104, 21.143], [0.987, 5.841, 23.017], [0.987, 9.345, 23.014], [0.99, 2.344, 23.024], [8.962, 9.354, 22.816], [3.751, 7.594, 24.773], [7.595, 0.538, 20.904], [10.058, 2.305, 19.279], [8.774, 9.227, 15.841], [6.557, 4.086, 24.836], [3.714, 9.355, 22.818], [0.81, 0.575, 19.496], [2.192, 9.337, 19.044], [3.749, 4.092, 24.784], [5.127, 7.589, 23.307], [7.709, 5.838, 24.406], [10.141, 9.306, 19.291], [1.312, 7.593, 24.826], [8.965, 2.342, 22.825], [5.121, 0.591, 23.306], [6.11, 4.046, 19.507], [2.056, 2.316, 19.045], [6.244, 0.766, 17.377], [10.371, 0.594, 23.309], [4.873, 7.58, 21.129], [6.119, 7.605, 19.369], [3.511, 9.328, 20.672], [6.562, 7.589, 24.832], [3.436, 5.843, 20.695], [6.145, 0.608, 19.466], [7.709, 9.342, 24.403], [3.412, 2.315, 20.666], [10.09, 0.575, 21.184], [3.496, 7.399, 16.257], [2.459, 5.841, 24.403], [6.236, 9.34, 23.017], [2.458, 2.342, 24.411], [8.997, 4.093, 24.78], [2.315, 4.09, 20.86], [1.305, 0.591, 24.835], [10.126, 5.863, 19.223], [2.319, 7.558, 20.838], [6.274, 7.522, 17.038], [7.588, 4.158, 20.978], [8.996, 0.59, 24.781], [10.089, 7.573, 21.162], [4.836, 4.103, 21.113], [8.724, 5.84, 20.683], [6.554, 0.591, 24.832], [1.018, 9.421, 15.038], [3.747, 0.594, 24.78], [1.308, 4.095, 24.838], [10.374, 7.594, 23.304], [8.69, 2.356, 20.734], [0.844, 7.575, 19.391], [10.373, 4.09, 23.312], [7.558, 7.574, 20.812], [8.964, 5.844, 22.82], [9.001, 7.595, 24.773], [3.716, 5.838, 22.82], [2.458, 9.345, 24.401], [3.714, 2.346, 22.825], [5.121, 4.087, 23.311], [8.94, 5.786, 15.996], [6.238, 5.837, 23.021], [0.802, 4.075, 19.405], [2.324, 0.567, 20.901], [0.744, 0.448, 17.398], [0.114, 2.152, 15.229], [0.625, 3.954, 17.326], [4.89, 9.321, 19.19], [6.348, 3.65, 14.08], [9.988, 7.479, 15.944], [3.292, 0.694, 16.5], [4.756, 2.277, 19.151], [7.382, 9.334, 18.958], [5.301, 1.775, 14.492], [5.579, 4.171, 17.48], [4.743, 5.977, 19.127], [2.435, 9.302, 16.903], [9.574, 3.778, 16.023], [3.595, 5.479, 17.273], [1.012, 6.666, 11.759], [7.266, 2.398, 19.252], [4.87, 2.179, 16.735], [6.892, 9.479, 16.715], [0.073, 7.251, 13.772], [1.802, 2.238, 16.76], [4.847, 0.592, 21.14], [7.314, 5.764, 18.979], [10.018, 0.314, 15.761], [6.076, 0.366, 12.382], [6.996, 5.49, 16.69], [5.738, 9.613, 14.85], [3.315, 3.616, 16.335], [2.182, 5.749, 18.924], [7.592, 3.436, 15.719], [5.056, 7.476, 14.861]]}, "structure_after_r2SCAN": {"cell_angstrom": [10.5, 10.5, 30.0], "elements": "O O O O Si O Si O O O O O Si O O Si Si Si O Si Si O O O Si O Si O O Si O O O Si O O O O O Si Si O O Si O O O O O Si Si O O O O O O Si Si O Si O O O Si Si O O Si O O Si O Hf Hf O O O O O O O O O O O O Hf O O Hf Hf O O O Hf Hf O O Hf O Hf Hf O Hf Hf Hf Hf O O Hf O Hf O O O O O O O O O O Hf O O O O Hf Hf Hf Hf O O O O Hf O Hf O O Hf O O O O O In In O O O O O O In In In In O In In O In O O In O In O O O O In", "tags": "010011110010000101000110111100010010000011101100100010111111000110101101212112222211122112221222111211121121112222121111211121222112122222212111111111111111111111111111111111", "positions_angstrom": [[7.958, 3.794, 7.522], [6.168, 8.352, 9.804], [5.118, 6.359, 5.222], [9.864, 5.05, 5.972], [2.928, 9.62, 9.46], [0.938, 2.84, 9.731], [3.192, 4.017, 10.88], [3.623, 10.086, 12.957], [9.252, 0.925, 7.674], [0.346, 1.408, 5.541], [4.612, 4.43, 11.454], [6.62, 9.999, 7.536], [1.799, 3.466, 8.485], [5.679, 4.941, 7.311], [5.818, 0.955, 5.363], [0.698, 8.521, 13.426], [1.825, 1.175, 6.218], [5.036, 0.121, 13.629], [1.164, 7.209, 6.429], [4.845, 2.131, 5.914], [5.746, 4.946, 5.678], [6.396, 3.858, 9.592], [7.0, 3.674, 12.155], [1.703, 10.051, 6.224], [1.67, 1.771, 10.745], [4.66, 7.615, 12.735], [9.562, 7.558, 9.26], [8.454, 6.869, 10.2], [5.318, 7.782, 7.552], [0.31, 5.913, 7.003], [3.46, 8.271, 5.877], [2.965, 2.486, 11.375], [8.858, 8.914, 8.703], [5.643, 9.071, 8.485], [3.248, 8.631, 10.693], [2.117, 8.838, 8.303], [7.311, 4.863, 5.214], [4.976, 3.59, 5.162], [1.847, 2.175, 7.506], [2.095, 8.552, 6.704], [7.093, 7.492, 10.81], [5.418, 5.255, 14.715], [7.486, 0.265, 9.974], [9.296, 1.217, 6.044], [0.405, 7.665, 10.135], [3.169, 3.966, 9.226], [4.357, 10.012, 8.803], [9.771, 6.56, 8.029], [7.534, 8.708, 11.821], [6.4, 3.652, 7.995], [5.002, 7.804, 5.952], [8.697, 2.614, 5.468], [0.091, 9.483, 12.32], [8.28, 0.032, 5.495], [9.993, 0.269, 10.086], [8.586, 0.575, 12.334], [2.037, 4.927, 11.519], [8.82, 0.017, 8.993], [7.337, 10.326, 11.572], [2.101, 7.933, 12.834], [6.719, 10.214, 5.899], [3.318, 1.574, 5.64], [5.481, 2.404, 7.424], [0.652, 1.493, 11.972], [10.057, 0.36, 11.698], [8.514, 4.124, 6.026], [2.172, 0.434, 9.979], [6.064, 8.851, 5.274], [6.186, 4.519, 11.068], [6.411, 6.12, 11.252], [1.253, 4.799, 7.736], [3.522, 8.605, 12.28], [5.774, 2.027, 22.7], [8.295, 9.007, 20.384], [7.239, 2.025, 24.092], [0.541, 7.484, 17.014], [9.648, 3.802, 20.82], [0.521, 5.528, 22.703], [0.521, 9.032, 22.699], [0.524, 2.031, 22.709], [8.497, 9.041, 22.502], [3.285, 7.281, 24.458], [7.149, 0.219, 20.606], [9.622, 2.01, 18.965], [8.451, 8.96, 15.512], [6.091, 3.773, 24.522], [3.248, 9.042, 22.503], [0.369, 0.281, 19.188], [1.766, 9.044, 18.746], [3.283, 3.779, 24.469], [4.661, 7.276, 22.993], [7.244, 5.524, 24.091], [9.712, 9.001, 18.975], [0.846, 7.28, 24.512], [8.499, 2.029, 22.51], [4.655, 0.278, 22.992], [5.682, 3.733, 19.219], [1.634, 2.024, 18.742], [5.86, 0.485, 17.121], [9.905, 0.281, 22.994], [4.428, 7.272, 20.815], [5.678, 7.302, 19.089], [3.069, 9.028, 20.369], [6.096, 7.276, 24.518], [2.994, 5.536, 20.388], [5.711, 0.306, 19.184], [7.244, 9.029, 24.088], [2.962, 2.015, 20.363], [9.635, 0.271, 20.862], [3.144, 7.141, 16.008], [1.993, 5.528, 24.088], [5.771, 9.027, 22.703], [1.992, 2.029, 24.097], [8.531, 3.78, 24.466], [1.859, 3.793, 20.558], [0.839, 0.278, 24.521], [9.695, 5.561, 18.899], [1.875, 7.252, 20.524], [5.963, 7.256, 16.688], [7.14, 3.869, 20.674], [8.53, 0.277, 24.467], [9.64, 7.262, 20.838], [4.379, 3.803, 20.797], [8.294, 5.536, 20.373], [6.088, 0.278, 24.518], [0.767, 9.215, 14.848], [3.281, 0.281, 24.465], [0.843, 3.782, 24.523], [9.908, 7.281, 22.99], [8.257, 2.052, 20.426], [0.41, 7.266, 19.076], [9.907, 3.777, 22.998], [7.108, 7.267, 20.513], [8.498, 5.53, 22.506], [8.535, 7.282, 24.459], [3.251, 5.526, 22.506], [1.992, 9.032, 24.087], [3.248, 2.033, 22.511], [4.656, 3.774, 22.997], [8.591, 5.522, 15.597], [5.772, 5.524, 22.706], [0.368, 3.774, 19.093], [1.874, 0.266, 20.596], [0.325, 0.196, 17.112], [-0.216, 1.884, 14.882], [0.237, 3.665, 17.015], [4.458, 9.006, 18.877], [6.017, 3.431, 13.901], [9.645, 7.21, 15.617], [2.927, 0.419, 16.253], [4.327, 1.979, 18.852], [6.968, 9.023, 18.662], [4.99, 1.608, 14.311], [5.204, 3.874, 17.197], [4.319, 5.688, 18.812], [2.102, 9.02, 16.656], [9.25, 3.519, 15.659], [3.188, 5.189, 16.971], [0.865, 6.461, 11.643], [6.834, 2.091, 18.972], [4.479, 1.911, 16.504], [6.63, 9.232, 16.493], [-0.135, 7.109, 13.47], [1.429, 1.952, 16.461], [4.39, 0.284, 20.824], [6.905, 5.468, 18.661], [9.667, 0.064, 15.441], [5.994, 0.304, 12.295], [6.684, 5.181, 16.454], [5.51, 9.441, 14.655], [2.923, 3.343, 16.043], [1.764, 5.44, 18.615], [7.27, 3.157, 15.526], [4.809, 7.244, 14.757]]}, "run_times": ["melt and quench of 2 cells with the learned potential PET-MAD, 64 runs (174 atoms): 3,226 to 5,689 s each on 4 vCPUs (AMD EPYC, Intel Xeon).", "r²SCAN relaxation, 127 runs (174 atoms): 132 to 1,174 s each on 16 vCPUs (AMD EPYC, Intel Xeon).", "HSE06 single point, 4 runs (174 atoms): 539 to 1,012 s each on 16 vCPUs (AMD EPYC, Intel Xeon)."]}